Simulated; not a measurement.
{"formula": "Cu2ZnSiTeS3", "space_group": "Cm", "property": "band gap under pressure", "method": {"name": "r²SCAN, from cells of slightly less and more volume with the shape and atoms relaxed, at 0 K", "program": "dft", "known_error": "In our tests of r²SCAN on nine mostly stiff crystals without moments, the gap's dE/d ln V was on average 1.0 eV from the measured one and its dE/dP 7 meV per GPa, though a soft crystal's error per GPa can be many times that."}, "notes": ["The slopes leave out spin–orbit coupling, which can change them.", "The remaining notes are on the crystal's structure and ground state.", "r²SCAN puts Cu's and Ag's filled d levels too high, so such a compound's gap is typically 0.6 to 1.1 eV too narrow, and can close."], "values": {"gap_slope_with_pressure_meV_per_GPa": 45.4, "gap_slope_with_log_volume_eV": -3.46, "least_direct_gap_slope_with_log_volume_eV": -3.58, "hydrostatic_bulk_modulus_GPa": 76.3}, "structure": {"cell": {"a": 7.723, "b": 7.565, "c": 6.612, "beta": 124.77}, "sites": [["Cu", "4b", 0, 0.2187, 0], ["Zn", "2a", 0.4912, 0, 0.46], ["Si", "2a", 0.9632, 0, 0.4617], ["Te", "2a", 0.3554, 0, 0.7403], ["S", "2a", 0.8618, 0, 0.7052], ["S", "4b", 0.3581, 0.2681, 0.2246]], "relaxed_in": "r²SCAN", "starting_structure": "a calculated one from the Open Quantum Materials Database"}, "ground_state": {"method": "r²SCAN", "program": "dft", "energy_above_hull_meV_per_atom": 50, "band_gap_eV": 1.17, "band_gap_with_spin_orbit_eV": 1.17, "magnetic_order": "none"}, "notes_on_the_results": {"notes": ["With 2% less and more volume (steps of 0.02 in ln V), and the shape and atoms relaxed, the pressure changes by +1.60 and −1.45 GPa, which is a bulk modulus of 76.3 GPa. Each 1% of volume changes a by 0.31%, b by 0.38% and c by 0.30%, and the angles too.", "The r²SCAN gap changes by +68 meV when squeezed and by −70 meV when stretched, so dE/d ln V is −3.46 eV and dE/dP is 45.4 meV per GPa.", "The least direct gap changes by +71 meV when squeezed and by −72 meV when stretched, so its dE/d ln V is −3.58 eV and its dE/dP is 46.9 meV per GPa."]}, "run_times": {"this_property": ["r²SCAN relaxation in a fixed cell, 7 runs (8 atoms, 245 k-points): from 14 s (3 steps) to 23 s (6 steps) on 16 vCPUs (AMD EPYC), summing to 2.2 min.", "r²SCAN single point with band energies, 3 runs (8 atoms, 60 k-points, bands at 46 k-points): 14 to 16 s each on 4 vCPUs (AMD EPYC), summing to 44 s.", "Together these used 38 vCPU-minutes."]}}